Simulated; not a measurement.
{"formula": "Fe2CoGe", "space_group": "F-43m", "property": "core-level shift in X-ray photoemission", "of": {"line": "Fe 2p", "reference": "LaFePO, in space group 129"}, "method": {"name": "r²SCAN without spin–orbit coupling, with a core electron lifted to the Fermi level on one atom in a supercell of 32 atoms, and the valence electrons relaxed (ΔSCF). Our own script subtracts the reference crystal's result", "program": "VASP 6.6.1", "known_error": "Our only tests on magnets were ten lines of Fe, Co, Ni, NiO, Co₃Sn₂S₂, CuBi₂O₄ and VN (to which r²SCAN gives moments), of which divalent Cu's lay 1.5 eV below the measured one, and the others from 0.7 below to 0.4 above, while in ionic oxides without moments most lines were about 1 eV too high."}, "notes": ["The sites of Fe are numbered as the structure lists them, and a value without a site is the mean over its atoms.", "A positive shift is a higher binding energy than the reference's. The initial-state part is from the level's depth in the ground state, and the screening part is positive where the hole is screened less well than in the reference. Satellites, vibrations and surfaces are left out.", "The level's depth is from the crystal's own cell, and the screening part from two runs of the supercell with the same settings, with the hole and without. There the hole's atom is a species of its own, and the others may have softer PAW files.", "The reference was calculated at its structure as relaxed in r²SCAN.", "The remaining notes are on the crystal's structure and ground state.", "r²SCAN puts the magnetic metals Cr, Fe and Co too low in energy beside many of their compounds, so one that has been made can seem unstable, most of all where that element is among its competing phases.", "r²SCAN can give a metal moments that are too large, or that the real one lacks, and can choose the wrong order."], "values": {"binding_energy_from_the_fermi_level_eV": 707.24, "binding_energy_shift_eV": 0.44, "initial_state_part_eV": 0.15, "screening_part_eV": 0.29, "binding_energy_from_the_fermi_level_by_site_eV": {"Fe1": 706.72, "Fe2": 707.75}, "binding_energy_shift_by_site_eV": {"Fe1": -0.08, "Fe2": 0.95}, "initial_state_part_by_site_eV": {"Fe1": -0.18, "Fe2": 0.48}, "screening_part_by_site_eV": {"Fe1": 0.11, "Fe2": 0.47}, "counted_from": "the Fermi level", "reference_counted_from": "the Fermi level"}, "structure": {"cell": {"a": 5.692}, "sites": [["Fe", "4a", 0, 0, 0], ["Fe", "4c", 0.25, 0.25, 0.25], ["Co", "4b", 0.5, 0.5, 0.5], ["Ge", "4d", 0.75, 0.75, 0.75]], "relaxed_in": "r²SCAN", "starting_structure": "a calculated one from the Materials Cloud three-dimensional crystals database, as copied in the data set Massive Atomic Diversity"}, "ground_state": {"method": "r²SCAN", "program": "our DFT code", "energy_above_hull_meV_per_atom": 47, "magnetic_order": "ferromagnetic"}, "notes_on_the_results": {"notes": ["The spins were started in the crystal's ferromagnetic order. The reference, LaFePO, is calculated with no moments allowed, so any shift includes what the moments themselves do. The calculated moment on Fe, if it is real, would split the line into a multiplet. That is left out, since the level is averaged over both spins, so a spectrum's tallest peak may lie elsewhere. The hole changes its atom's valence moment from 2.1 to 1.3 μB at Fe1 and from 2.8 to 2.1 μB at Fe2. A real line then has satellites, and this is the energy of its best screened part."]}, "run_times": {"this_property": ["VASP, r²SCAN ground state with its core levels, 2 runs: 2.2 min (4 atoms, 17×17×17 k-mesh, spin-polarised) and 13 min (8 atoms, 648 k-points) on 16 vCPUs (AMD EPYC).", "VASP, r²SCAN ΔSCF core-level binding energy from a ground state and a core-hole run, 3 runs: from 10 min (32 atoms, 4×4×4 k-mesh, spin-polarised) to 51 min (64 atoms, 3×3×3 k-mesh) on 16 vCPUs, summing to 92 min.", "Together these used 29 vCPU-hours.", "Its runs, timed or not, include those on its reference."]}}